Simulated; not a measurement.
{"material": "amorphous SiO₂/largely crystalline HfO₂ with an oxide layer of 75% Ge and 25% Po", "family": "dipole layers between amorphous silica and largely crystalline hafnia", "design": {"dopant": "Po", "codopant": "Ge", "share": 75}, "added_cations_1e14_per_cm2": {"Ge": 5.44, "Po": 1.81}, "method": "Learned potentials made this structure. NEP89 quenched the two films, and PET-MAD relaxed them, and then, with every mass set to 25 u, melted the middle of the stack at 5000 K, held it at 3200 K for 4.5 ps, cooled it to 1400 K in 9 ps and then to 100 K, and relaxed it. r²SCAN at 500 eV (PAW, Γ point, dipole correction) then relaxed it for up to 12 steps, towards 0.12 eV/Å. Atoms tagged 0 stayed where the potentials put them, and those tagged 2 moved as one body. The undoped stacks' and crystalline oxides' values were calculated beforehand in the DFT code, with the same PAW files. A threshold shift is the vacuum step of a blank, which is the same stack with a layer of HfO₂, less this stack's.", "check_against_measurements": "This method missed its check: for six elements, differences between mean shifts were 0.32 V off, where 0.25 was allowed and predicting no change gives 0.44. That supports a large change's direction, and not its size. The other quantities are unchecked. No measured shift was compared for Ge. No measured shift was compared for Po.", "limits": "There is no silicon channel, gate metal or fixed charge, and the layer was put at the interface by hand. The potentials have no explicit long-range electrostatics. PET-MAD's energies favour large dipoles more than r²SCAN's do, so it probably exaggerates differences between layers. The slab's free faces can set its gap. The melt's height is fixed by an assumed volume for each oxide, which the added thickness mostly repeats.", "note": "This is one small glass. Its step scatters from glass to glass by 0.6 to 1.2 V, depending on the layer, so only the mean of many is a prediction. A state's shares are as the DFT code divides it among the atoms, and another division would give other shares.", "zero_of_the_shifts": "The blank only adds HfO₂ to HfO₂, which should shift nothing, yet its vacuum step lies 0.26 ± 0.05 V from that of the stack with no layer, for an unknown cause. So the zero of these shifts is unsure by about that much, and those from the blank were mostly more negative than the measured ones.", "threshold_shift_of_all_cells_V": {"mean": -0.609, "standard_error": 0.074, "cells": 126, "mean_from_the_stack_with_no_layer": -0.348}, "r2SCAN": {"vacuum_step_hafnia_less_silica_eV": -1.012, "slab_gap_eV": 3.066, "highest_filled_state_shares": {"O": 0.95, "Si": 0.0, "Hf": 0.05, "Ge": 0.0, "Po": 0.0}, "lowest_empty_state_shares": {"O": 0.48, "Si": 0.0, "Hf": 0.03, "Ge": 0.06, "Po": 0.43}, "threshold_shift_V": -0.277, "largest_force_left_eV_per_angstrom": 0.108, "dopants": {"Ge": {"effective_coordination_number": 4.48, "oxygen_bond_angstrom": 1.8, "share_of_its_oxygens_on_Si": 0.19, "share_of_its_oxygens_on_Hf": 0.57}, "Po": {"effective_coordination_number": 3.87, "oxygen_bond_angstrom": 2.122, "share_of_its_oxygens_on_Si": 0.44, "share_of_its_oxygens_on_Hf": 0.33}}, "Si_O_Si_bridges": 43, "oxygens_on_one_Si": 10, "O_O_bonds": 0}, "structure_from_the_learned_potentials": {"cell_angstrom": [10.5, 10.5, 29.0], "elements": "O O O Si O Si Si Si Si O O O Si O O Si O O Si O Si O O Si O Si O Si O Si O O O O O Si O O Si O Si O O O O O O Si O O O O O O O Si O Si Si Si Si O Si O O O O O Si O O O O Hf O Hf Hf O O O O O O O O O Hf Hf O O O Hf O Hf O O O O Hf O Hf O O O Hf O Hf Hf O O O O Hf Hf Hf O Hf Hf O Hf O O O Hf Hf Hf O O O Hf O Hf O O O O O O O O Hf O O O O Ge O Ge O O O O O Ge Ge O Ge O O Po O O O O Po Ge O O", "tags": "101001111001011111000011000010001111110101010010000100011110101101010100221221221222211121211122222122112111212212211112111122121221112121111222111111111111111111111111", "positions_angstrom": [[2.961, 5.33, 9.953], [8.64, 5.703, 7.404], [2.273, 9.804, 9.009], [5.654, 4.928, 6.595], [6.681, 10.021, 8.704], [6.008, 0.947, 8.966], [0.269, 5.528, 16.177], [2.652, 6.324, 11.221], [1.658, 4.835, 9.09], [6.353, 4.644, 8.041], [8.553, 8.902, 7.286], [1.057, 2.741, 12.191], [1.719, 0.686, 8.385], [8.049, 10.485, 11.7], [7.086, 3.708, 12.126], [8.483, 1.002, 10.405], [5.494, 1.441, 12.464], [9.087, 2.162, 11.329], [2.967, 1.622, 5.816], [2.766, 3.223, 5.505], [8.082, 9.222, 8.784], [2.188, 3.916, 7.874], [7.981, 7.873, 9.626], [1.391, 1.368, 11.37], [8.873, 7.211, 5.257], [7.969, 4.474, 8.251], [9.904, 9.843, 5.245], [2.728, 4.519, 6.459], [7.622, 6.044, 11.536], [0.227, 0.651, 5.786], [0.451, 7.987, 6.627], [4.494, 1.259, 5.323], [9.644, 4.613, 12.189], [9.106, 10.373, 9.415], [8.381, 4.387, 9.774], [2.851, 8.332, 9.237], [1.342, 1.536, 9.727], [6.38, 8.186, 11.663], [8.563, 2.838, 5.863], [2.928, 1.174, 11.806], [8.208, 5.837, 5.834], [7.178, 1.73, 9.773], [2.876, 1.287, 7.41], [4.323, 9.586, 12.004], [8.455, 3.114, 7.477], [5.592, 3.574, 5.729], [1.639, 9.849, 14.275], [9.53, 8.482, 6.073], [0.432, 0.506, 7.402], [6.58, 5.996, 5.786], [1.726, 0.815, 5.124], [2.007, 7.643, 10.476], [4.114, 5.325, 6.72], [0.811, 6.047, 8.413], [7.326, 1.817, 5.448], [7.817, 7.581, 11.22], [4.748, 0.835, 9.963], [4.404, 0.637, 11.555], [4.804, 8.203, 11.34], [1.43, 6.865, 7.161], [0.641, 4.225, 11.724], [1.761, 5.754, 6.01], [8.246, 4.581, 11.366], [0.638, 4.15, 10.103], [8.563, 4.352, 5.178], [1.655, 5.452, 12.174], [5.712, 1.647, 7.562], [4.406, 8.268, 9.748], [5.797, 2.002, 5.991], [0.439, 0.082, 11.728], [2.737, 7.598, 7.791], [9.898, 2.016, 5.482], [8.212, 3.092, 22.062], [9.686, 10.09, 23.447], [1.279, 1.356, 20.245], [9.687, 3.091, 23.447], [1.848, 8.34, 22.344], [6.893, 8.537, 20.164], [0.481, 4.839, 23.815], [2.961, 6.59, 22.059], [6.81, 10.372, 18.18], [5.682, 6.592, 21.866], [8.54, 1.342, 23.876], [3.289, 4.841, 23.874], [8.21, 6.594, 22.063], [9.741, 8.094, 19.504], [5.174, 3.19, 19.671], [5.436, 10.184, 19.778], [0.481, 8.341, 23.818], [1.757, 10.122, 18.432], [5.681, 10.091, 21.866], [2.67, 1.497, 18.167], [4.385, 10.02, 17.88], [2.938, 8.421, 18.387], [0.435, 3.09, 21.859], [5.73, 1.34, 23.822], [2.964, 3.091, 22.059], [8.541, 8.343, 23.876], [4.435, 3.09, 23.449], [4.551, 7.101, 17.601], [7.099, 1.342, 22.351], [3.288, 1.342, 23.872], [1.764, 4.958, 16.286], [10.058, 5.678, 17.692], [7.1, 4.842, 22.349], [9.665, 5.053, 20.116], [5.669, 6.747, 19.664], [0.354, 9.927, 19.808], [0.432, 10.09, 21.86], [4.445, 5.144, 19.409], [0.433, 6.591, 21.86], [8.542, 4.843, 23.875], [0.364, 3.215, 19.778], [7.097, 8.342, 22.352], [1.85, 4.839, 22.344], [9.071, 0.073, 19.219], [3.361, 5.105, 17.495], [0.232, 8.826, 15.435], [6.8, 4.785, 20.169], [4.432, 10.09, 23.45], [1.667, 8.292, 20.211], [1.182, 2.754, 18.076], [4.376, 8.367, 19.885], [8.175, 8.68, 18.305], [1.849, 1.341, 22.343], [9.686, 6.591, 23.447], [9.75, 4.556, 15.273], [5.73, 4.84, 23.82], [1.654, 4.756, 20.226], [4.433, 6.589, 23.45], [5.685, 3.09, 21.865], [8.267, 4.874, 18.75], [2.1, 6.597, 18.338], [9.196, 8.101, 11.908], [3.288, 8.341, 23.872], [5.946, 1.194, 15.814], [0.481, 1.342, 23.815], [4.184, 1.359, 19.803], [6.415, 2.605, 18.206], [9.45, 9.725, 14.125], [0.547, 6.48, 19.661], [2.96, 10.091, 22.06], [8.209, 10.092, 22.063], [5.729, 8.341, 23.825], [4.58, 9.512, 15.226], [8.039, 4.805, 15.282], [6.658, 8.589, 16.525], [7.004, 2.48, 16.465], [7.35, 6.711, 18.432], [6.857, 1.304, 20.246], [7.273, 6.292, 14.875], [9.565, 9.055, 16.975], [7.199, 3.27, 14.781], [2.89, 10.02, 15.438], [5.667, 10.12, 16.587], [7.553, 4.293, 16.903], [9.582, 9.725, 12.43], [4.004, 6.894, 11.956], [0.194, 6.905, 15.329], [7.42, 1.909, 12.972], [3.828, 3.205, 18.059], [8.412, 1.588, 16.979], [8.912, 2.879, 19.213], [2.836, 1.056, 16.245], [5.393, 7.039, 15.59], [7.972, 1.406, 18.74], [4.757, 5.132, 16.03], [2.224, 8.646, 16.419]]}, "structure_after_r2SCAN": {"cell_angstrom": [10.5, 10.5, 29.0], "elements": "O O O Si O Si Si Si Si O O O Si O O Si O O Si O Si O O Si O Si O Si O Si O O O O O Si O O Si O Si O O O O O O Si O O O O O O O Si O Si Si Si Si O Si O O O O O Si O O O O Hf O Hf Hf O O O O O O O O O Hf Hf O O O Hf O Hf O O O O Hf O Hf O O O Hf O Hf Hf O O O O Hf Hf Hf O Hf Hf O Hf O O O Hf Hf Hf O O O Hf O Hf O O O O O O O O Hf O O O O Ge O Ge O O O O O Ge Ge O Ge O O Po O O O O Po Ge O O", "tags": "101001111001011111000011000010001111110101010010000100011110101101010100221221221222211121211122222122112111212212211112111122121221112121111222111111111111111111111111", "positions_angstrom": [[2.951, 5.329, 9.957], [8.64, 5.703, 7.404], [2.253, 9.804, 9.011], [5.654, 4.928, 6.595], [6.681, 10.021, 8.704], [6.0, 0.944, 8.968], [0.831, 6.059, 16.216], [2.646, 6.332, 11.218], [1.652, 4.832, 9.089], [6.353, 4.644, 8.041], [8.553, 8.902, 7.286], [1.013, 2.757, 12.169], [1.719, 0.686, 8.385], [8.037, 10.529, 11.872], [6.992, 3.784, 12.091], [8.411, 0.99, 10.521], [5.509, 1.47, 12.442], [8.97, 2.195, 11.446], [2.967, 1.622, 5.816], [2.766, 3.223, 5.505], [8.082, 9.222, 8.784], [2.188, 3.916, 7.874], [8.006, 7.878, 9.637], [1.396, 1.395, 11.351], [8.873, 7.211, 5.257], [7.969, 4.474, 8.251], [9.904, 9.843, 5.245], [2.728, 4.519, 6.459], [7.631, 6.098, 11.558], [0.227, 0.651, 5.786], [0.451, 7.987, 6.627], [4.494, 1.259, 5.323], [9.606, 4.631, 12.206], [9.049, 10.373, 9.516], [8.362, 4.408, 9.783], [2.842, 8.338, 9.232], [1.337, 1.561, 9.707], [6.364, 8.23, 11.639], [8.563, 2.838, 5.863], [2.937, 1.244, 11.77], [8.208, 5.837, 5.834], [7.145, 1.716, 9.82], [2.876, 1.287, 7.41], [4.304, 9.619, 12.006], [8.455, 3.114, 7.477], [5.592, 3.574, 5.729], [2.05, 10.523, 14.388], [9.53, 8.482, 6.073], [0.432, 0.506, 7.402], [6.58, 5.996, 5.786], [1.726, 0.815, 5.124], [1.997, 7.645, 10.466], [4.114, 5.325, 6.72], [0.811, 6.047, 8.413], [7.326, 1.817, 5.448], [7.813, 7.631, 11.232], [4.733, 0.816, 9.952], [4.404, 0.674, 11.551], [4.784, 8.237, 11.333], [1.43, 6.865, 7.161], [0.609, 4.25, 11.725], [1.761, 5.754, 6.01], [8.202, 4.619, 11.372], [0.613, 4.176, 10.104], [8.563, 4.352, 5.178], [1.631, 5.474, 12.166], [5.712, 1.647, 7.562], [4.394, 8.295, 9.742], [5.797, 2.002, 5.991], [0.449, 0.102, 11.69], [2.737, 7.598, 7.791], [9.898, 2.016, 5.482], [8.703, 3.689, 22.108], [10.177, 10.688, 23.492], [1.784, 1.948, 20.277], [10.179, 3.688, 23.492], [2.34, 8.938, 22.389], [7.401, 9.12, 20.192], [0.973, 5.436, 23.86], [3.453, 7.188, 22.104], [7.314, 10.945, 18.203], [6.174, 7.19, 21.91], [9.032, 1.939, 23.921], [3.78, 5.438, 23.918], [8.701, 7.191, 22.108], [10.252, 8.677, 19.528], [5.723, 3.744, 19.711], [5.944, 10.755, 19.824], [0.972, 8.939, 23.863], [2.263, 10.704, 18.482], [6.172, 10.688, 21.911], [3.156, 2.093, 18.253], [4.905, 10.579, 17.923], [3.442, 9.001, 18.432], [0.926, 3.687, 21.904], [6.221, 1.938, 23.867], [3.455, 3.688, 22.104], [9.032, 8.94, 23.921], [4.926, 3.687, 23.494], [5.071, 7.666, 17.662], [7.59, 1.939, 22.396], [3.779, 1.939, 23.918], [2.324, 5.482, 16.351], [10.585, 6.22, 17.706], [7.591, 5.439, 22.394], [10.147, 5.659, 20.134], [6.168, 7.318, 19.705], [0.857, 10.512, 19.855], [0.924, 10.687, 21.905], [4.957, 5.713, 19.488], [0.924, 7.189, 21.906], [9.033, 5.441, 23.92], [0.85, 3.812, 19.83], [7.588, 8.94, 22.398], [2.342, 5.436, 22.389], [9.565, 0.645, 19.277], [3.886, 5.664, 17.587], [0.715, 9.361, 15.474], [7.317, 5.365, 20.194], [4.924, 10.688, 23.495], [2.166, 8.884, 20.255], [1.684, 3.364, 18.133], [4.88, 8.949, 19.937], [8.676, 9.251, 18.345], [2.341, 1.938, 22.388], [10.177, 7.189, 23.492], [10.353, 5.112, 15.25], [6.221, 5.437, 23.865], [2.143, 5.347, 20.265], [4.924, 7.187, 23.495], [6.176, 3.687, 21.91], [8.777, 5.45, 18.752], [2.621, 7.174, 18.391], [9.159, 8.167, 11.968], [3.779, 8.938, 23.916], [6.538, 1.723, 15.783], [0.972, 1.939, 23.86], [4.702, 1.923, 19.858], [6.936, 3.171, 18.186], [9.752, 9.868, 14.155], [1.053, 7.072, 19.704], [3.452, 10.688, 22.105], [8.701, 10.689, 22.108], [6.22, 8.938, 23.87], [5.056, 10.106, 15.261], [8.633, 5.28, 15.218], [7.165, 9.144, 16.552], [7.6, 3.026, 16.459], [7.842, 7.278, 18.443], [7.35, 1.916, 20.273], [7.785, 6.756, 14.877], [10.078, 9.607, 17.018], [7.897, 3.69, 14.732], [3.36, 10.632, 15.51], [6.164, 10.676, 16.618], [8.146, 4.824, 16.862], [9.611, 9.775, 12.471], [3.992, 6.923, 11.944], [0.822, 7.447, 15.386], [7.37, 2.075, 13.036], [4.344, 3.772, 18.145], [8.972, 2.117, 17.024], [9.404, 3.46, 19.256], [3.369, 1.656, 16.333], [5.962, 7.535, 15.682], [8.479, 1.98, 18.774], [5.351, 5.663, 16.166], [2.75, 9.222, 16.463]]}, "run_times": ["melt and quench of 2 cells with the learned potential PET-MAD, 64 runs (168 atoms): 3,401 to 5,595 s each on 4 vCPUs (AMD EPYC, Intel Xeon).", "r²SCAN relaxation, 128 runs (168 atoms): 415 to 2,333 s each on 16 vCPUs (AMD EPYC, Intel Xeon).", "HSE06 single point, 4 runs (168 atoms): 967 to 1,011 s each on 16 vCPUs (AMD EPYC)."]}